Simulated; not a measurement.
{"formula": "Ti2RhSi2", "space_group": "P4/mbm", "property": "electric field gradients and quadrupole couplings", "method": {"name": "r²SCAN", "program": "dft", "known_error": "In our tests on 74 crystals, 83 quadrupole couplings of various elements lay typically 10% from the measured ones, and within 25% four times in five, though small ones can be far off."}, "notes": ["The gradients are for atoms at rest. Vzz is the tensor's principal value of largest size. A coupling is the size of eQVzz/h, for the isotope's tabulated quadrupole moment Q (Stone, IAEA, INDC(NDS)-0833, 2021)."], "caution": "Some of these results are doubtful; see the notes after them.", "values": {"sites": {"Ti": {"Vzz_1e21_V_per_m2": -2.95, "asymmetry": 0.45, "Vzz_axis": "at right angles to c (towards a neighbouring Ti)", "isotope": "49Ti", "quadrupole_coupling_size_MHz": 17.6, "highest_NQR_line_MHz": 3.7}, "Rh": {"Vzz_1e21_V_per_m2": -4.96, "asymmetry": 0.0}, "Si": {"Vzz_1e21_V_per_m2": 2.23, "asymmetry": 0.09}}}, "structure": {"cell": {"a": 6.108, "c": 3.892}, "sites": [["Ti", "4g", 0.1637, 0.6637, 0], ["Rh", "2b", 0, 0, 0.5], ["Si", "4h", 0.3621, 0.8621, 0.5]], "relaxed_in": "r²SCAN", "starting_structure": "a calculated one from the Alexandria database"}, "ground_state": {"method": "r²SCAN", "program": "dft", "energy_above_hull_meV_per_atom": 1, "magnetic_order": "none"}, "notes_on_the_results": {"notes": ["At Rh and Si, a coarser mesh of k-points may change the gradient by up to a quarter, or by 0.04 × 10²¹ V/m² where it is small."]}, "run_times": {"this_property": ["r²SCAN single point with electric field gradients (10 atoms, 2,816 k-points): 14 s on 16 vCPUs (AMD EPYC).", "r²SCAN single point with electric field gradients (10 atoms, 1,296 k-points): 22 s on 4 vCPUs (AMD EPYC).", "Together these used 5.2 vCPU-minutes."]}}